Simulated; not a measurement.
{"film": "amorphous In–Ga–Sn–Zn oxide (In:Ga:Sn:Zn = 2:1:1:2)", "defect": "an oxygen vacancy", "series": "Oxygen vacancies in amorphous In–Ga–Sn–Zn oxide (In:Ga:Sn:Zn = 2:1:1:2), from site to site", "method": "Plane-wave PAW DFT in our DFT code, at the one k-point (¼, ¼, ¼) and at the film's own fixed lattice. r²SCAN found the structures, with the middle of a smooth cutoff at 330 eV in the searches and then at 540 eV. HSE06, DD-PBE0 and HISS are single points at those structures, at 510 eV. DD-PBE0 has 1/ε∞ = 0.259 of exact exchange, by the film's calculated ε∞, and HISS is a double range-separated hybrid. An even number of electrons was relaxed without spin, and then tested for a lower magnetic state in r²SCAN, but in the hybrids only at saddles with a narrow gap. \"HSE06, relaxed\" is no single point, but has each structure converged again in HSE06. At each charge DFT relaxed starting structures about the site, and for a full shell that stayed there a learned potential proposed more. The lowest form at the site was taken, which needn't be the lowest in the cell. Where hops were searched, it then settled, step by step, into any lower minimum that it reaches with its electrons kept, either over less than 0.2 eV or, if that minimum is no hop away, by a way no higher than its lowest hop. Values are for the settled form unless they say otherwise. A vacancy lies at that O site of the perfect film which is left over when all O are matched to those by the least movement, so it can move while trapped electrons stay on some of the same metals. An ionised one often settles at another site, and its main level then includes that move. Annealing, which wasn't done, would let an ionised one find lower sites and the glass close up further about it, and so raise its levels. Where no other start held two electrons, some moved metals or an O by 1 to 3 Å to make room for them, and how fast such a form arises is unknown. A formation energy has the Fermi level at the conduction edge, counts O from ½O₂ and H from ½H₂ at rest, and has Kumagai and Oba's correction for a charge's images. A level (q/q′) is the Fermi level at which those charges tie. Levels are counted from the same method's conduction edge in the perfect cell, with its atoms at rest, so a negative one is in the gap and a positive one in the band. That edge is at Γ, from a 2×2×2 mesh. Electrons that spread over more than a quarter of the atoms are the band's, and give no value. Atoms' shares and charges, lengths and harmonic wavenumbers are r²SCAN's. A free energy adds the ideal gas and three modes for each atom that comes or goes, and no other change in the film's vibrations or edges. To see whether the glass itself had relaxed, each full shell's form was undone, with any missing O put back in the best of up to 25 holes. A form one hop away wasn't, and may include such a gain. It's the end of one of the lowest few hops, and others may end lower. A metal counts as bonded to O and to H within 2.65 and 2.45 Å for In, 2.35 and 2.2 Å for Ga, 2.6 and 2.35 Å for Sn and 2.5 and 2.25 Å for Zn. A bond to O is broken or made if it passes that by 0.15 Å on both sides. Coordinates are in Å from the O, the vacant site, the H or the middle of two H.", "film's_making": "The film is modelled by 6 cubic and periodic cells of 145 atoms, with no surface and no hydrogen of their own. They're fully oxidised (In at +3, Ga at +3, Sn at +4, Zn at +2), so no cation dopes them, and they have no carriers. A learned potential cooled each from a melt, at 30 K/ps from 1,900 to 700 K, at no pressure. Its cations began mixed at random, and cells so small can't show whether they would separate. 1 more of this film's cells was dropped for beginning to crystallise. r²SCAN relaxed the cells to zero pressure, though a cube keeps a shear stress, mostly of 1 to 2 GPa, and aged them: it put a vacancy (neutral, and +2) or a proton at each O, or a hydride beside each metal atom, relaxed, undid that and relaxed again, and kept forms that were over 0.04 eV lower with no O–O or metal–metal bond. A wider search can still find lower ones. A sputtered or ALD film isn't made so, and its structure may differ.", "known_errors": "A random sample of defects was repeated, across some tens of amorphous oxides of In or Sn with various other cations. At the same structures, 34 r²SCAN levels differed in VASP by 0.03 eV, and 70 formation energies by 0.05 (root mean squares; 2 and 4% of the gap). From each method's conduction edge, 136 levels lay on average 0.53 eV higher in r²SCAN than in the RPA with G₀W₀'s edge, and 0.38 higher in HSE06 (20 and 14% of G₀W₀'s gap). DD-PBE0's and HISS's differed from the RPA's by 2 and 4% of it (root mean squares), though their gaps are 19 and 23% wider. None of those was a one-electron level, or that of a hydroxyl's own search. The following tests are of the same methods in amorphous In–Ga–Zn oxides, and not in this film. At 34 sites r²SCAN's search was repeated with twice the effort and another seed. Of their 60 forms, 49 kept their energy within 0.05 eV. Seven came out lower, by up to 0.4 eV (about 30% of r²SCAN's gap), and four higher, by up to 0.75. Forms in five compositions were relaxed again in cells eight times as large, in r²SCAN at the lower cutoff and with no new search. Some bare vacancies then gave their electrons to the band, and fell by 0.4 to 1.5 eV (30% of r²SCAN's gap or more), so the small cell can hold forms that a film wouldn't. They were all three neutral ones whose filled level lay within 0.3 eV of the conduction edge, three of 13 from there to 0.7, and seven of nine at +1 within 0.6, but none of 13 deeper forms. With electrons kept at the defect, 39 levels moved by 0.05 eV (root mean square; 4% of that gap), and 81 formation energies by 0.06, but 20 others, in which more than five atoms move over 0.5 Å, by 0.18 (15%). Where the ionised vacancy barely stays at its site, how far it settles depends on the search. ", "lab_check": "Nothing that this method gives for defects in this film has been checked against measurements. Against six measured amorphous oxides with Sn or Mg, HSE06's gaps were on average 31% too narrow, and HISS's and DD-PBE0's 12 and 15% off (root mean squares). What follows is of the same method in oxides of In, Ga and Zn alone. We found no measured thermodynamic level or formation energy of this defect in an amorphous film, so those and their trends with composition are unchecked. In crystalline ZnO, each method makes the vacancy deep, with no stable +1 charge, as is observed. Its filled level's depth there was 32% (1.0 eV) less than its absorption peak's energy in HSE06, which misses our bar of 0.8 eV, and 9 to 11% less in DD-PBE0 and HISS. With no bar set, 53 neutral vacancies' filled levels in amorphous InGaZnO₄ were compared with the mean optical depths of states in two sorts of transistor, which were put down to vacancies only by comparison with DFT. On average HSE06's were 17 and 31% too shallow, DD-PBE0's 36 and 13% too deep, and HISS's within 15%. HSE06's gap of amorphous InGaZnO₄ is 21% under measured ones, and DD-PBE0's and HISS's are 8 to 9% over.", "cell": {"atoms": "In20 Ga10 Sn10 Zn20 O85", "side_Å": 12.18, "film's_density_g/cm³": 6.36}, "site": "cell 4, site 74 (In2GaZn), an O that was chosen at random, apart from its cell's others", "that_O_in_the_perfect_film": {"its_metals_(and_how_many_O_each_has)": "Ga at 1.87 Å (4 O), Zn at 2.11 Å (5 O), In at 2.28 Å (6 O), In at 2.57 Å (6 O)", "Bader_charge_e": -1.29, "electron's_potential_energy_over_the_mean_at_O_eV": 0.26, "atoms_within_3.5_Å_xyz": "O 0.00 0.00 0.00; Ga 0.35 -1.83 -0.03; Zn 1.21 1.05 1.37; In -0.19 0.50 -2.22; In -2.56 0.19 -0.07; O -1.82 -0.85 -1.81; O -1.73 1.74 -1.38; O 2.71 0.88 -0.40; Zn -0.63 -0.23 2.80; O 2.22 -1.93 0.20; O -0.85 -2.66 1.15; O 1.40 -0.51 2.64; O -2.39 -0.21 1.95; O -0.20 1.74 2.73; O 0.27 -2.89 -1.58; O 1.55 -0.39 -3.07; O 0.40 3.45 0.32"}, "cell's_gap_eV": {"r²SCAN": 1.27, "HSE06": 2.37, "DD-PBE0": 3.15, "HISS": 3.29, "HSE06, relaxed": 2.43}, "calculated_static_permittivity_in_the_correction": 14.9, "charges": [{"charge": "+2", "starting_structures": "30, of which 23 went to another place or bonding", "has_settled_at_another_O_site": {"its_metals_(and_how_many_O_each_has)": "Zn at 1.99 Å (5 O), In at 2.16 Å (6 O), In at 2.16 Å (6 O), In at 2.16 Å (6 O)", "Bader_charge_e": -1.28, "electron's_potential_energy_over_the_mean_at_O_eV": 0.32}, "from_the_chosen_site_Å": 2.7, "film's_change": {"furthest_move": "O by 1.78 Å", "move_over_0.5_Å": "1 O and 1 Zn", "bonds_broken": "2 In–O and 3 Zn–O", "bonds_made": "2 In–O, 1 Ga–O and 2 Zn–O"}, "atoms_within_3.5_Å_xyz": "O 1.21 0.34 1.23; In 1.62 1.28 -0.63; Zn -1.02 0.43 -1.91; In -0.76 1.09 1.79; O 1.06 -0.74 -1.85; O 0.03 2.40 0.25; In 0.22 -2.39 -0.88; O -2.04 -0.56 1.45; O -1.81 -1.52 -1.22; O -2.52 1.08 -0.85; Ga 2.05 -1.18 1.77; O 2.05 -2.23 0.25; O 0.55 1.60 -2.54; O -0.85 -3.16 0.79; Sn -3.39 -0.60 -0.10", "formation_energy_eV": {"r²SCAN": 1.85, "HSE06": 1.92, "DD-PBE0": 2.63, "HISS": 2.88, "HSE06, relaxed": 1.93}, "of_which_the_images'_correction_in_r²SCAN_eV": 0.33, "formation_energy_at_the_chosen_site,_before_it_settles_eV": {"r²SCAN": 1.89, "HSE06": 2.15, "DD-PBE0": 2.85, "HISS": 3.21, "HSE06, relaxed": 2.14}}, {"charge": "+1", "starting_structures": "3, of which 3 gave electrons to the conduction band", "no_form": "r²SCAN found none here, and the hybrids weren't tried."}, {"charge": "0", "starting_structures": "39, of which 12 gave electrons to the conduction band", "trapped_electrons": {"of_the_highest_filled_level": "Ga with 3 O has 22% (and gains 0.64 e), In with 5 O has 11% (and gains 0.33 e)", "closest_of_those_metals": "Ga–In at 2.85 Å, against 3.24 in the perfect film"}, "film's_change": {"furthest_move": "Zn by 0.80 Å", "move_over_0.5_Å": "1 Zn and 1 O", "bonds_broken": "1 In–O and 1 Zn–O", "bonds_made": "1 Zn–O"}, "atoms_within_3.5_Å_xyz": "Ga 0.51 -1.60 -0.29; In -0.19 0.41 -2.20; O -0.35 -2.24 1.24; Zn -0.54 -0.63 2.56; O -1.71 1.66 -1.26; O -1.90 -0.89 -1.75; In -2.79 0.13 -0.10; Zn 1.32 1.55 2.00; O 2.70 0.96 -0.38; O 2.39 -1.76 0.04; O -2.32 -0.16 1.87; O 1.48 -0.36 2.64; O -0.36 1.76 2.81; O 0.29 -2.95 -1.62; O 0.39 3.44 0.42", "trapped_electrons'_Kohn–Sham_level_eV": {"r²SCAN": -0.03, "HSE06": -0.43, "DD-PBE0": -1.11, "HISS": -0.78, "HSE06, relaxed": -0.66}, "formation_energy_eV": {"r²SCAN": 3.73, "HSE06": 3.5, "DD-PBE0": 3.54, "HISS": 3.94, "HSE06, relaxed": 3.49}}], "level_(+2/0)_from_the_conduction_edge_eV": {"r²SCAN": 0.94, "HSE06": 0.79, "DD-PBE0": 0.46, "HISS": 0.53, "HSE06, relaxed": 0.78}, "stable_charge_at_the_conduction_edge,_before_any_hop": {"r²SCAN": "+2", "HSE06": "+2", "DD-PBE0": "+2", "HISS": "+2", "HSE06, relaxed": "+2"}, "those_methods_agree_on_it": true, "levels_with_every_charge_at_the_chosen_site_eV": {"(+2/0)": {"r²SCAN": 0.92, "HSE06": 0.67, "DD-PBE0": 0.34, "HISS": 0.36, "HSE06, relaxed": 0.67}}, "repeats": [{"method": "Exact exchange with RPA correlation in our DFT code, on r²SCAN's orbitals, with a screening cutoff of 200 eV and at the same k-point and structures. The program warns of so coarse a mesh, but in one InGaZnO₄ cell a 2×2×2 one moved a level and two barriers by under 0.01 eV (about 1% of a barrier). The gap and the edge are G₀W₀'s, on r²SCAN, with a 2×2×2 mesh and a screening cutoff of 100 eV, and the images' correction is r²SCAN's.", "cell's_gap_eV": 2.68, "level_(+2/0)_from_the_conduction_edge_eV": 0.45}], "notes": ["At charge 0, in r²SCAN, the highest filled level lies over the conduction edge or within 0.3 eV of it, so in a larger cell the band may take its electrons.", "At charge 0, r²SCAN's search found a way under 0.2 eV high on which it gives electrons to the conduction band.", "At charge +2, a plain relaxation, as the O left it, took the vacancy to another site, and lower than its form at the chosen site settled, so it settled from there instead."], "note_on_the_runs": "A run of rough relaxations has up to four, with the time of all and the steps of the longest.", "run_times": ["rough r²SCAN relaxations of a search, in our DFT code, 32 runs (144 to 145 atoms): 63 to 2,274 s each on 4 vCPUs (AMD EPYC, Intel Xeon).", "relaxations with a learned potential, and not DFT, 2 runs (144 atoms): 8 to 9 s each on one shared H100.", "r²SCAN relaxation and single point, in our DFT code, 5 runs (144 to 145 atoms): 153 to 302 s each on 8 vCPUs (AMD EPYC, Intel Xeon).", "single points in HSE06, DD-PBE0, HISS, with the search for lower states, in our DFT code, 4 runs (144 to 145 atoms): 36 to 96 s each on one H100.", "HSE06 relaxation and single point, in our DFT code, 4 runs (144 to 145 atoms): 23 to 33 s each on one H100.", "the molecule O₂ in each method, in our DFT code (2 atoms): 82 s on one H200.", "r²SCAN force constants by finite differences, in our DFT code (145 atoms): 525 s on 8 vCPUs (Intel Xeon).", "single point with r²SCAN, then GW, in our DFT code (145 atoms): 38 s on one H100.", "single point with r²SCAN, then the RPA, in our DFT code, 2 runs (144 atoms): 71 to 72 s each on one H100.", "single points in r²SCAN, HSE06, DD-PBE0, HISS, with the search for lower states, in our DFT code (145 atoms): 113 s on one H100.", "single points in HSE06, with the search for lower states, in our DFT code (145 atoms): 35 s on one H100."]}